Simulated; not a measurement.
{"formula": "Y3MoO6", "space_group": "R-3", "property": "magnetic ordering temperature, exchange couplings and magnons", "method": {"name": "r²SCAN+U (U = 2.7 eV on Mo) fit to collinear orders' energies, with a classical Monte Carlo", "program": "The DFT code and UppASD 6.0.2", "known_error": "On oxides and fluorides with a U it was mostly too low, and came within a quarter of the measured ordering temperature for 7 of 9 in our first test but only 1 of 11 in a second, where it gave 0.1 to 2 times the measured one, and it was far too high for a ferromagnetic iodide."}, "notes": ["These values belong to the calculated collinear order, which may well not be the real one, and another order would have others.", "The couplings are from the energies of collinear orders, with the relaxed crystal held. 13 runs were made, in cells of up to 40 atoms. The k-meshes have 18 to 54 points.", "The model leaves out anisotropy, which can hold a collinear order against a small gain.", "The Curie–Weiss temperature is much rougher than an ordering temperature, and can have the wrong sign where couplings compete.", "A coupling's neighbours are the number of such pairs that an atom of its first site has, on average.", "With the same couplings, quantum spins S would have mean-field and Curie–Weiss temperatures (S + 1)/S times as large as these classical ones.", "With a U the couplings and magnons may still be too strong. Classical spins order too low, which can hide that in the temperature.", "An element's sites are numbered as they come in the structure.", "The remaining notes are on the crystal's structure and ground state.", "The gap in r²SCAN+U may be too narrow, but a U on Mo or W can also open a gap in a crystal that is really a metal.", "r²SCAN+U can choose the wrong magnetic order, or give one to a crystal that really has none."], "values": {"neel_temperature_K": null, "mean_field_temperature_K": null, "curie_weiss_temperature_K": -2.8, "model_keeps_the_order": false, "magnon_bandwidth_meV": null, "mean_spins_with_what_they_induce_μB": {"Mo1": 3.0, "Mo2": 3.0}, "chief_couplings": [{"pair": "Mo1–Mo2", "distance_Å": 5.49, "neighbours": 2, "spins": "half opposed", "J_meV": -0.01}, {"pair": "Mo1–Mo2", "distance_Å": 5.77, "neighbours": 6, "spins": "half opposed", "J_meV": 0.09}, {"pair": "Mo1–Mo1", "distance_Å": 6.58, "neighbours": 6, "spins": "opposed", "J_meV": -0.28}, {"pair": "Mo1–Mo1", "distance_Å": 9.13, "neighbours": 6, "spins": "parallel", "J_meV": -0.01}, {"pair": "Mo2–Mo2", "distance_Å": 6.58, "neighbours": 6, "spins": "opposed", "J_meV": -0.13}, {"pair": "Mo2–Mo2", "distance_Å": 9.13, "neighbours": 6, "spins": "parallel", "J_meV": 0.0}]}, "structure": {"cell": {"a": 9.477, "c": 10.972}, "sites": [["Y", "18f", 0.041, 0.2664, 0.2058], ["Mo", "3a", 0, 0, 0], ["Mo", "3b", 0, 0, 0.5], ["O", "18f", 0.0265, 0.2121, 0.4039], ["O", "18f", 0.0279, 0.1859, 0.8767]], "relaxed_in": "r²SCAN+U (U = 2.7 eV on Mo)", "starting_structure": "a calculated one from the Alexandria database"}, "ground_state": {"method": "r²SCAN+U", "program": "dft", "energy_above_hull_meV_per_atom": 0, "magnetic_order": "antiferromagnetic"}, "notes_on_the_results": {"notes": ["They are fitted to E = −Σ J e·e over pairs of unit vectors, so a positive J favours parallel spins. There are 6 couplings, out to 9.1 Å, which take in those of longer bonds. The fit misses the energies by 0.00 meV per spin, where those energies span 1.5 meV per spin.", "All of one atom's couplings add up to: Mo1 +1.61, Mo2 +0.79 meV. In such a sum each counts as positive where it favours this order. In the model, parallel spins lie 0.96 meV per spin above this order, with the structure held.", "Cooled in UppASD, the model ends in a spiral or canted state, 0.02 meV per spin below this order. That gain is 3.5% of the cooled state's energy. In that state the Mo1–Mo2 pairs at 5.77 Å that are opposed in this order have a mean cosine of +0.14, and the Mo1–Mo2 pairs at 5.77 Å that are parallel in this order have a mean cosine of +0.14.", "In a classical Monte Carlo (UppASD) the cooled state orders at 4.3 K, against 6.2 K in mean field. Since that state isn't the collinear order that was calculated, neither of its temperatures is given as a value."]}, "run_times": {"this_property": ["r²SCAN+U single point, 11 runs (40 atoms, spin-polarised): from 17 s to 36 s (both of those: 3×3×3 k-mesh) on 16 vCPUs, summing to 4.3 min.", "r²SCAN+U single point, 2 runs (20 atoms, 54 k-points, spin-polarised): 15 to 16 s each on 4 vCPUs (AMD EPYC).", "UppASD, classical Heisenberg Monte Carlo temperature scan with the model's ground state (4 spins and 40 couplings per cell, supercells of some thousands of spins): 35 s on 16 vCPUs (AMD EPYC).", "Together these used 81 vCPU-minutes."]}}